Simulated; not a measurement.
{"formula": "CsLiMnI4", "space_group": "P2_1/m", "property": "relaxed structure and formation energy", "method": {"name": "r²SCAN+U+rVV10 (U = 1.7 eV on Mn)", "program": "our DFT code", "known_error": "On oxides and halides with a U in our tests, it missed measured formation enthalpies by 0.03 eV per atom and volumes by 2% on average. Its competing phases and elements may have used any of our builds. Put on one zero, their energies agreed within 0.13 meV per atom in nine of ten, but about one magnetic run in fifty ended in another state."}, "notes": ["A learned potential took the relaxation's first steps, and DFT finished it. No distortion of lower symmetry was looked for, except any that an order of spins or orbitals brings, so the crystal may be unstable against one.", "The values with spin–orbit coupling rest on a further run, with no atom moved and the spins started along c. All the others leave it out. In our tests on six compounds, our DFT code and VASP differed by 0.01 eV per atom on average in the coupling's effect on the formation energy.", "The hull is built from a list of measured and predicted phases of these elements, in the same method. Most of those were relaxed by a learned potential and then loosely by DFT, which in a few left the potential's cell as it was.", "The energies of the metals with a U, and of O₂, F₂ and Cl₂, each have a shift that is fitted to measured formation enthalpies.", "A label such as I1 counts that element's sites, in the structure's order.", "The formation energy is relative to bcc Cs, bcc Li, Mn's fitted energy and solid I₂.", "Our list of phases has no other structure of this formula, so none was compared.", "In our tests on five chlorides and bromides, the gap in r²SCAN with a U was up to 1.5 eV too narrow.", "With spin–orbit coupling a gap in r²SCAN+U+rVV10 is usually too narrow, so it needn't be nearer the real one than the gap without.", "r²SCAN+U+rVV10 can choose the wrong magnetic order, or give one to a crystal that really has none."], "values": {"formation_energy_eV_per_atom": -1.241, "energy_above_hull_meV_per_atom": 48, "band_gap_eV": 3.42, "gap_is_direct": false, "least_direct_gap_eV": 3.46, "density_g_per_cm3": 4.2, "volume_Å3_per_atom": 39.63, "magnetic_order": "antiferromagnetic", "kind_of_order_is_decided_in_this_method": true, "net_moment_μB_per_formula_unit": 0.0, "formation_energy_with_spin_orbit_eV_per_atom": -1.225, "band_gap_with_spin_orbit_eV": 3.27, "dimensions_of_bonding": 3, "is_polar": false, "nearest_neighbours_Å": {"Mn–I": 2.68, "Li–I": 2.76, "Cs–I": 3.78}, "neighbours": {"Cs": "9 I at 3.78 to 4.15 Å", "Li": "5 I (1 at 2.76, 2 at 2.99 and 2 at 3.04 Å) [LiI₅ square pyramid]", "Mn": "4 I (1 at 2.68, 1 at 2.69 and 2 at 2.74 Å) [MnI₄ tetrahedron, angles 94 to 116°]", "I1": "1 Mn at 2.69 Å and 4 Cs (1 at 3.79, 1 at 3.87 and 2 at 4.09 Å)", "I2": "1 Mn at 2.68 Å, 1 Li at 2.76 Å and 1 Cs at 3.78 Å", "I3": "1 Mn at 2.74 Å, 2 Li at 2.99 and 3.04 Å and 2 Cs at 4.10 and 4.15 Å"}, "shortest_distances_of_other_pairs_Å": {"Li–Mn": 3.41}, "lowest_mixture_of_other_formulas": [{"formula": "CsMnI3", "space_group": "P6_3/mmc", "share_of_atoms": 0.714, "formation_energy_eV_per_atom": -1.257, "structure_is_from": "the Materials Project"}, {"formula": "LiI", "space_group": "Fm-3m", "share_of_atoms": 0.286, "formation_energy_eV_per_atom": -1.365, "structure_is_from": "the Materials Project"}], "energy_above_that_mixture_meV_per_atom": 48}, "structure": {"cell": {"a": 6.933, "b": 8.09, "c": 10.323, "beta": 106.59}, "sites": [["Cs", "2e", 0.2559, 0.25, 0.4272], ["Li", "2e", 0.3696, 0.25, 0.9988], ["Mn", "2e", 0.7091, 0.25, 0.8162], ["I", "2e", 0.8327, 0.25, 0.5918], ["I", "2e", 1.0006, 0.25, 0.0511], ["I", "4f", 0.4328, 0.0009, 0.7936]], "relaxed_in": "r²SCAN+U+rVV10 (U = 1.7 eV on Mn)", "before_relaxation": {"source": "a calculated one from the Alexandria database", "space_group": "P2_1/m", "cell": {"a": 6.946, "b": 8.347, "c": 10.827, "beta": 106.65}, "sites": [["Cs", "2e", 0.2145, 0.25, 0.3969], ["Li", "2e", 0.3834, 0.25, 0.9941], ["Mn", "2e", 0.6935, 0.25, 0.8034], ["I", "2e", 0.7962, 0.25, 0.5828], ["I", "2e", 0.9961, 0.25, 0.0193], ["I", "4f", 0.4377, 0.0027, 0.8011]]}}, "notes_on_the_results": {"notes": ["Through its 5 I, Li shares edges with 2 Li and 1 Mn, and corners with 3 Mn. Through its 4 I, Mn shares an edge with 1 Li, and corners with 3 Li. That count leaves out Cs.", "Occupations of the d shells' natural orbitals, out of 1 for each spin, with U = 1.7 eV on Mn: Mn, majority 1.00 × 4, 0.99 and minority 0.08 × 2, 0.07, 0.04, 0.03.", "The band gap is indirect, from the zone-boundary point k = (0, 0, 0.5) to the zone-boundary point k = (0.5, 0, −0.5). The least direct gap lies at the zone-boundary point k = (0, 0, 0.5). Here k is in the reciprocal axes of the conventional cell."]}, "run_times": {"relaxation_and_ground_state": ["The learned potential PET-OMat, first guess at the structure, which DFT may not use (14 atoms): 8 s on 4 vCPUs (AMD EPYC).", "Our DFT code, r²SCAN+U+rVV10 single point, 9 runs (spin-polarised): from 6 s to 19 s (both of those: 28 atoms, 9 k-points, light settings) on 16 vCPUs, summing to 1.8 min.", "Our DFT code, r²SCAN+U+rVV10 single point, 7 runs (14 atoms, spin-polarised, light settings): from 25 s to 77 s (both of those: 18 k-points) on 4 vCPUs (Intel Xeon), summing to 5.0 min.", "Our DFT code, r²SCAN+U+rVV10 relaxation, 3 runs (14 atoms, spin-polarised): from 24 s (72 k-points, 2 steps) to 48 s (24 k-points, 8 steps) on 16 vCPUs (Intel Xeon), summing to 1.9 min.", "Our DFT code, r²SCAN+U+rVV10 single point with band energies, 3 runs (14 atoms, spin-polarised): from 25 s (12 k-points, bands at 12 k-points) to 68 s (72 k-points, bands at 24 k-points) on 16 vCPUs (Intel Xeon), summing to 2.4 min.", "Our DFT code, r²SCAN+U+rVV10+SOC single point with band energies, 2 runs (14 atoms, 12 k-points): 34 s (bands at 12 k-points) and 72 s (with a search for the band edges over many further k-points) on 16 vCPUs (Intel Xeon).", "Together these used 2.4 vCPU-hours."]}}